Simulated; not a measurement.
{"formula": "Au4In2SnSb", "space_group": "Fmmm", "property": "optical response and colour of a metal", "method": {"name": "r²SCAN", "program": "dft", "known_error": "In our tests on 21 metals, its reflectance near 633 nm missed the measured one by 4 percentage points in the median, but by 19 to 28 in copper, TiN and AuAl₂, and in an earlier test by 38 in VN."}, "notes": ["The spectrum is that of independent particles, without local fields or spin–orbit coupling. The free electrons' damping isn't calculated, but taken as 0.1 eV. The transitions between bands are smeared by 0.1 eV, and their lifetimes, which would smooth peaks and dips, are left out.", "A reflectance is a flat surface's at normal incidence, and the colour is that of its mirror reflection in daylight. They and ε are means over polarisations. The film is free-standing and has that mean ε, and the sunlight is AM1.5G. The sphere is far smaller than the wavelength, and a value for a range is a mean over photon energy. The dip is the lowest clear local minimum from 390 to 750 nm, and its place is only rough.", "r²SCAN puts the filled d bands of Au too high, so any transitions from them begin too low, in a true metal by some tenths of an eV.", "The lowest plasmon is taken as the first energy at which ε₁ rises through zero with an ε₂ under 2, or under 5 if that zero is sharp. The strongest peak of energy loss can lie far higher. Over 8 eV ε₁ often grazes zero, so the plasmon can be many eV wide, and another zero could have counted. Its energy hasn't been tested against measurement."], "values": {"unscreened_plasma_energy_of_free_electrons_eV": 8.2, "least_unscreened_plasma_energy_over_polarisations_eV": 7.99, "polarisation_of_plasmon_and_onset": "none, as they are those of the mean ε", "lowest_plasmon_eV": 9.94, "interband_onset_eV": null, "reflectance_percent": {"450 nm": 84, "550 nm": 83, "633 nm": 79, "650 nm": 78}, "permittivity_at_633_nm": {"ε1": -28, "ε2": 27}, "dip_in_reflectance": {"wavelength_nm": 670, "reflectance_percent": 77}, "interband_ε2": {"0.5 eV": 113, "0.75 eV": 47, "1 eV": 24, "1.25 eV": 20, "1.5 eV": 26, "2 eV": 25, "3 eV": 5.8, "5 eV": 3.3}, "plasmonic_quality_−ε1/ε2_at_633_nm": 1.0, "colour_CIELAB": {"L*": 93, "a*": -1, "b*": -1, "C*": 2}, "sunlight_absorbed_by_an_opaque_piece_percent": 16, "daylight_through_a_10_nm_film_percent": 15, "width_of_hyperbolic_range_eV": 0.0, "absorption_of_a_small_sphere_in_water_um2_per_um3": {"400 to 700 nm": 7.2, "700 to 1350 nm": 2.1}, "mean_interband_ε2_from_800_to_2500_nm": 38}, "structure": {"cell": {"a": 7.723, "b": 8.337, "c": 11.41}, "sites": [["Au", "8e", 0.25, 0.25, 0], ["Au", "8i", 0, 0, 0.2473], ["In", "8f", 0.25, 0.25, 0.25], ["Sn", "4a", 0, 0, 0], ["Sb", "4b", 0, 0, 0.5]], "relaxed_in": "r²SCAN", "starting_structure": "a calculated one from the Alexandria database"}, "ground_state": {"method": "r²SCAN", "program": "dft", "energy_above_hull_meV_per_atom": 50, "magnetic_order": "none"}, "notes_on_the_results": {"notes": ["The free electrons' plasma energy is 8.20 eV (8.4 along a, 8.2 along b and 8.0 along c). With the transitions between bands, the lowest plasmon lies at 9.94 eV, where the mean ε₁ rises through zero and ε₂, with the free electrons' part, is 1.2.", "Up to 8 eV, the mean ε₂ of the transitions between bands has local peaks of 26 at 1.8 eV and 3.4 at 5.2 eV. It is already over 1 at 0.3 eV, the lowest energy that is looked at, so no onset is given. A clear window, in which it stays under 1 just above the plasmon, is looked for only where the plasmon lies under 5 eV.", "At 633 nm, depending on the polarisation, it reflects 82% along a, 79% along b and 77% along c, a contrast of 5 points.", "The absorption of a small sphere of it in water has no strong, clear peak between 0.5 and 5 eV, but rises to 152 μm² per μm³ by 5 eV. The sphere's plasmon needs ε₁ near −3.5 and a small ε₂."]}, "run_times": {"this_property": ["r²SCAN single point with independent-particle optics (8 atoms, 360 k-points, 120 bands, k·p interpolation between the k-points): 2.4 min on 4 vCPUs (AMD EPYC)."]}}